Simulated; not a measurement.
{"formula": "C13H11NO3S", "space_group": "P-1", "property": "refractive index and optical absorption", "method": {"name": "r²SCAN+rVV10 by independent particles, moved to HSE06's gap, without excitons, local fields, phonons or spin–orbit coupling", "program": "dft", "known_error": "In our tests on three crystals of molecules or rare-gas atoms the refractive index was 6 to 9% too high, partly because their relaxed cells are denser than the measured ones."}, "notes": ["Local fields, which are strong in a molecule or a molecular ion, would lower the index most along its bonds, and can halve the birefringence, though they hardly changed a carbonate's.", "The onsets rest on HSE06's gap, which is too narrow in such crystals, and leave out excitons, which lower a real edge and so take back much of that error, or reverse it. In our two tests, that gap lay 0.3 and 0.4 eV above the measured edge of absorption.", "Coordinates of k are in the reciprocal axes of the conventional cell.", "The remaining notes are on the crystal's structure and ground state.", "In a crystal of molecules, the gap in r²SCAN+rVV10 was typically 35 to 45% narrower than by G₀W₀ in our tests."], "values": {"refractive_index_at_long_wavelengths": 1.79, "electronic_permittivity": 3.22, "refractive_index_at_589_nm": 1.84, "refractive_index_at_589_nm_by_polarisation": {"at 26° from c": 1.72, "at 44° from a": 1.83, "at 29° from b": 1.97}, "birefringence_at_long_wavelengths": 0.217, "birefringence_at_589_nm": 0.241, "abbe_number": 23, "onset_of_direct_absorption_at_1_per_μm_eV": 4.57, "onset_above_band_gap_eV": 0.04, "onset_of_direct_absorption_at_10_per_μm_eV": 4.73, "direct_absorption_at_589_nm_per_μm": 0, "efficiency_of_an_ideal_solar_cell_0.5_μm_thick_by_direct_absorption_percent": 0.0}, "structure": {"cell": {"a": 5.617, "b": 10.08, "c": 10.085, "alpha": 90.1, "beta": 97.04, "gamma": 100.35}, "sites": [["C", "2i", 0.0045, 0.068, 0.2665], ["C", "2i", 0.071, 0.8441, 0.3245], ["C", "2i", 0.1393, 0.9652, 0.2618], ["C", "2i", 0.1377, 0.1725, 0.6115], ["C", "2i", 0.1743, 0.3072, 0.9905], ["C", "2i", 0.2031, 0.9505, 0.6682], ["C", "2i", 0.2373, 0.4122, 0.0844], ["C", "2i", 0.2767, 0.0721, 0.6078], ["C", "2i", 0.3319, 0.2167, 0.9804], ["C", "2i", 0.3862, 0.6637, 0.8407], ["C", "2i", 0.4496, 0.7687, 0.935], ["C", "2i", 0.4572, 0.428, 0.169], ["C", "2i", 0.4881, 0.4528, 0.7382], ["H", "2i", 0.0037, 0.2965, 0.9245], ["H", "2i", 0.0642, 0.1634, 0.2204], ["H", "2i", 0.1191, 0.4846, 0.094], ["H", "2i", 0.1782, 0.7648, 0.324], ["H", "2i", 0.197, 0.5215, 0.621], ["H", "2i", 0.2139, 0.6535, 0.7766], ["H", "2i", 0.3004, 0.9801, 0.2105], ["H", "2i", 0.3058, 0.8698, 0.6624], ["H", "2i", 0.2853, 0.1356, 0.9058], ["H", "2i", 0.3264, 0.8389, 0.9433], ["H", "2i", 0.4379, 0.0896, 0.5569], ["O", "2i", 0.0103, 0.3542, 0.4448], ["O", "2i", 0.3888, 0.6358, 0.2533], ["O", "2i", 0.4329, 0.3104, 0.4624], ["N", "2i", 0.2856, 0.4429, 0.6433], ["S", "2i", 0.2219, 0.3217, 0.5253]], "relaxed_in": "r²SCAN+rVV10", "starting_structure": "a measured one from the Crystallography Open Database"}, "ground_state": {"method": "r²SCAN+rVV10", "program": "dft", "energy_above_hull_meV_per_atom": 227, "magnetic_order": "none"}, "notes_on_the_results": {"notes": ["Every transition is moved up by 0.77 eV, which makes the least direct gap 4.57 eV, as in HSE06. The band gap in HSE06 is 4.53 eV, and without phonons nothing is absorbed between the two.", "The transition across r²SCAN+rVV10's least direct gap, at a point near k = (0.49, −0.45, 0.11), is weak: its Kane energy 2|p|²/m is 0.39 eV, as a mean over polarisations. The first transition at that point whose mean Kane energy is 1 eV or more lies 0.43 eV higher.", "Some polarisation reaches 1 per μm at 4.57 eV, and at 4.76 eV all of them do, a spread of 0.19 eV. The first polarisation lies at 22° from b and the last at 38° from c, 89° apart.", "Up to 12 eV, the mean ε₂, smoothed by 0.1 eV, has peaks of 5.0 at 6.0 eV and 0.94 at 7.7 eV.", "The remaining notes are on the crystal's structure and ground state.", "Its volume ends 7% smaller than in the measured structure from which it began. The calculation leaves out thermal and zero-point expansion."]}, "run_times": {"this_property": ["HSE06 single point with band energies (58 atoms, 12 k-points, bands at 6 k-points): 2.0 min on 16 vCPUs (Intel Xeon).", "r²SCAN+rVV10 single point with independent-particle optics (58 atoms, 32 k-points, 229 bands, k·p interpolation between the k-points): 95 s on 16 vCPUs (Intel Xeon).", "r²SCAN+rVV10 single point with independent-particle optics (58 atoms, 32 k-points, 1 k-point for the optics, 87 empty bands): 56 s on 16 vCPUs (Intel Xeon).", "Together these used 72 vCPU-minutes."]}}